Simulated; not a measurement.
{"material": "amorphous SiO₂/largely crystalline HfO₂ with an oxide layer of 75% Zr and 25% La", "family": "dipole layers between amorphous silica and largely crystalline hafnia", "design": {"dopant": "La", "codopant": "Zr", "share": 75}, "added_cations_1e14_per_cm2": {"La": 1.81, "Zr": 5.44}, "method": "Learned potentials made this structure. NEP89 quenched the two films, and PET-MAD relaxed them, and then, with every mass set to 25 u, melted the middle of the stack at 5000 K, held it at 3200 K for 4.5 ps, cooled it to 1400 K in 9 ps and then to 100 K, and relaxed it. r²SCAN at 500 eV (PAW, Γ point, dipole correction) then relaxed it for up to 12 steps, towards 0.12 eV/Å. Atoms tagged 0 stayed where the potentials put them, and those tagged 2 moved as one body. The undoped stacks' and crystalline oxides' values were calculated beforehand in the DFT code, with the same PAW files. A threshold shift is the vacuum step of a blank, which is the same stack with a layer of HfO₂, less this stack's.", "check_against_measurements": "This method missed its check: for six elements, differences between mean shifts were 0.32 V off, where 0.25 was allowed and predicting no change gives 0.44. That supports a large change's direction, and not its size. The other quantities are unchecked. No measured shift was compared for Zr.", "limits": "There is no silicon channel, gate metal or fixed charge, and the layer was put at the interface by hand. The potentials have no explicit long-range electrostatics. PET-MAD's energies favour large dipoles more than r²SCAN's do, so it probably exaggerates differences between layers. The slab's free faces can set its gap. The melt's height is fixed by an assumed volume for each oxide, which the added thickness mostly repeats.", "note": "This is one small glass. Its step scatters from glass to glass by 0.6 to 1.2 V, depending on the layer, so only the mean of many is a prediction. A state's shares are as the DFT code divides it among the atoms, and another division would give other shares.", "zero_of_the_shifts": "The blank only adds HfO₂ to HfO₂, which should shift nothing, yet its vacuum step lies 0.26 ± 0.05 V from that of the stack with no layer, for an unknown cause. So the zero of these shifts is unsure by about that much, and those from the blank were mostly more negative than the measured ones. This layer's mean shift is negative from the blank and positive from the stack with no layer, so the calculation doesn't show which way it moves a threshold.", "threshold_shift_of_all_cells_V": {"mean": -0.254, "standard_error": 0.067, "cells": 128, "mean_from_the_stack_with_no_layer": 0.01}, "r2SCAN": {"vacuum_step_hafnia_less_silica_eV": -2.965, "slab_gap_eV": 3.059, "highest_filled_state_shares": {"Si": 0.03, "O": 0.96, "Hf": 0.0, "Zr": 0.01, "La": 0.0}, "lowest_empty_state_shares": {"Si": 0.01, "O": 0.35, "Hf": 0.47, "Zr": 0.17, "La": 0.0}, "threshold_shift_V": 1.032, "largest_force_left_eV_per_angstrom": 0.094, "dopants": {"La": {"effective_coordination_number": 6.37, "oxygen_bond_angstrom": 2.51, "share_of_its_oxygens_on_Si": 0.58, "share_of_its_oxygens_on_Hf": 0.67}, "Zr": {"effective_coordination_number": 4.85, "oxygen_bond_angstrom": 2.048, "share_of_its_oxygens_on_Si": 0.58, "share_of_its_oxygens_on_Hf": 0.42}}, "Si_O_Si_bridges": 35, "oxygens_on_one_Si": 26, "O_O_bonds": 0}, "structure_from_the_learned_potentials": {"cell_angstrom": [10.5, 10.5, 29.0], "elements": "Si O O O O Si Si O O O Si O Si O O Si Si O Si Si O O O O O O O Si O O Si O O O O O O O Si O Si Si O O Si O Si O O O O Si O O O O Si O O O Si O O Si O O Si O O Si Si Si O Hf Hf O O O O O O O O Hf O Hf O O O O O Hf O Hf O Hf O O O O O Hf Hf O O Hf Hf O O O O O Hf Hf O O O O Hf Hf O O O O Hf Hf O O O O Hf Hf O O Hf Hf O Hf Hf O O O Hf O O O Zr Zr La O O O O O O Zr O O O Zr O La O O Zr O Zr", "tags": "00000101101101110010101010110010110000110110010101101101111000011010010022122212111111222121212112212111221211122211112212211211122222211221221111111111111111111111111", "positions_angstrom": [[2.89, 8.423, 5.636], [7.888, 6.806, 5.984], [8.286, 2.009, 6.962], [9.665, 8.575, 5.488], [4.387, 8.602, 5.06], [6.413, 1.95, 15.388], [6.776, 9.222, 8.517], [3.263, 10.461, 9.246], [9.932, 2.7, 14.164], [8.072, 8.752, 7.653], [0.547, 5.088, 16.685], [9.789, 6.506, 10.493], [1.938, 3.24, 6.703], [7.253, 0.122, 9.145], [6.929, 3.782, 18.384], [9.238, 5.188, 9.689], [1.843, 8.073, 8.177], [3.144, 2.26, 6.223], [7.79, 7.66, 17.322], [1.388, 6.0, 6.177], [5.227, 0.98, 10.569], [4.971, 0.527, 5.47], [2.882, 7.344, 13.66], [1.742, 9.541, 5.278], [7.825, 1.369, 14.838], [8.966, 5.626, 8.172], [7.78, 4.841, 10.348], [9.261, 1.872, 15.367], [0.643, 9.047, 7.636], [0.4, 2.81, 6.398], [2.231, 9.872, 10.382], [2.182, 4.626, 5.94], [5.097, 5.9, 14.033], [0.216, 7.966, 12.584], [7.006, 9.18, 5.225], [5.868, 2.868, 5.915], [1.496, 6.551, 7.709], [10.315, 5.756, 5.88], [4.257, 6.743, 12.896], [6.403, 8.281, 9.813], [8.16, 8.385, 6.059], [6.818, 0.741, 10.559], [6.99, 10.054, 11.684], [10.125, 0.452, 6.008], [8.85, 5.644, 6.548], [2.859, 9.477, 11.839], [0.329, 9.528, 6.098], [1.914, 8.377, 9.751], [4.987, 1.571, 7.974], [10.127, 3.883, 9.834], [5.32, 7.846, 12.234], [9.874, 1.693, 6.98], [1.133, 0.513, 10.65], [6.145, 3.556, 15.158], [2.157, 7.042, 5.2], [5.478, 3.799, 10.764], [6.611, 8.465, 11.437], [9.465, 5.911, 13.092], [9.954, 5.437, 15.54], [5.635, 9.435, 7.39], [4.702, 1.822, 6.382], [6.578, 3.609, 8.276], [3.113, 8.473, 7.253], [9.46, 7.091, 11.947], [10.447, 5.532, 18.109], [1.97, 3.516, 8.288], [6.835, 3.597, 9.922], [10.328, 1.296, 8.464], [8.047, 4.34, 6.084], [4.191, 1.27, 9.364], [7.188, 3.207, 6.806], [5.518, 9.542, 5.777], [3.511, 2.131, 22.112], [0.01, 0.661, 23.505], [5.286, 2.432, 18.64], [7.006, 2.13, 22.117], [5.256, 4.618, 23.882], [5.261, 7.059, 23.933], [5.21, 3.611, 20.328], [5.262, 9.868, 23.878], [3.095, 9.537, 15.173], [6.195, 1.668, 16.982], [6.779, 8.895, 17.883], [3.108, 9.916, 19.683], [9.274, 8.11, 17.755], [0.019, 4.4, 19.84], [0.007, 4.659, 21.925], [0.005, 7.382, 22.12], [0.016, 9.91, 21.921], [5.272, 8.988, 20.102], [1.763, 9.865, 23.876], [2.571, 7.996, 16.459], [3.508, 4.659, 21.926], [3.401, 4.942, 19.91], [0.008, 2.133, 22.119], [7.152, 5.106, 19.847], [3.678, 1.306, 19.217], [3.509, 7.38, 22.122], [8.756, 4.618, 23.88], [9.068, 5.976, 20.056], [7.013, 7.378, 22.114], [0.683, 6.39, 14.188], [1.994, 2.341, 18.21], [3.689, 3.865, 18.192], [1.763, 1.806, 23.928], [3.511, 0.66, 23.503], [8.439, 2.282, 18.482], [8.755, 7.063, 23.94], [1.796, 6.075, 16.186], [10.466, 2.656, 18.756], [8.838, 8.654, 20.274], [3.515, 9.905, 21.922], [7.009, 5.912, 23.509], [8.757, 3.248, 22.407], [8.631, 3.48, 20.244], [1.3, 3.664, 16.741], [1.593, 5.97, 19.918], [1.466, 0.345, 18.392], [7.008, 0.663, 23.508], [8.758, 8.498, 22.405], [8.878, 0.252, 18.496], [1.756, 4.615, 23.881], [8.763, 9.871, 23.873], [1.647, 8.662, 20.3], [7.278, 9.844, 19.731], [1.758, 8.496, 22.404], [0.872, 8.232, 15.129], [3.674, 8.969, 18.034], [5.042, 6.148, 19.786], [5.256, 1.811, 23.935], [5.258, 3.25, 22.407], [5.262, 8.496, 22.406], [1.752, 7.057, 23.934], [7.009, 9.908, 21.924], [0.004, 5.911, 23.51], [5.187, 7.608, 18.426], [1.908, 3.396, 20.162], [1.759, 3.248, 22.405], [3.506, 5.91, 23.512], [1.138, 8.265, 17.841], [8.757, 1.811, 23.934], [7.01, 4.656, 21.926], [0.035, 7.424, 19.482], [6.764, 1.262, 19.512], [1.568, 3.343, 11.576], [4.198, 6.749, 16.9], [3.5, 1.001, 14.845], [3.717, 3.699, 11.613], [3.739, 4.548, 15.593], [3.263, 2.415, 10.043], [7.068, 6.533, 18.29], [7.504, 2.212, 10.57], [3.448, 2.822, 13.543], [3.682, 5.67, 11.817], [10.161, 0.588, 15.865], [1.758, 9.239, 13.445], [8.898, 2.821, 16.628], [1.733, 4.699, 14.029], [5.397, 1.041, 14.522], [10.397, 9.931, 17.432], [3.182, 1.973, 16.476], [7.485, 5.426, 14.496], [1.706, 0.795, 13.758], [7.58, 7.238, 15.812], [0.991, 2.422, 9.666], [7.941, 7.684, 12.009], [1.26, 2.835, 13.393]]}, "structure_after_r2SCAN": {"cell_angstrom": [10.5, 10.5, 29.0], "elements": "Si O O O O Si Si O O O Si O Si O O Si Si O Si Si O O O O O O O Si O O Si O O O O O O O Si O Si Si O O Si O Si O O O O Si O O O O Si O O O Si O O Si O O Si O O Si Si Si O Hf Hf O O O O O O O O Hf O Hf O O O O O Hf O Hf O Hf O O O O O Hf Hf O O Hf Hf O O O O O Hf Hf O O O O Hf Hf O O O O Hf Hf O O O O Hf Hf O O Hf Hf O Hf Hf O O O Hf O O O Zr Zr La O O O O O O Zr O O O Zr O La O O Zr O Zr", "tags": "00000101101101110010101010110010110000110110010101101101111000011010010022122212111111222121212112212111221211122211112212211211122222211221221111111111111111111111111", "positions_angstrom": [[2.89, 8.423, 5.636], [7.888, 6.806, 5.984], [8.286, 2.009, 6.962], [9.665, 8.575, 5.488], [4.387, 8.602, 5.06], [6.556, 2.254, 15.306], [6.776, 9.222, 8.517], [3.22, 10.539, 9.197], [9.951, 3.056, 14.053], [8.072, 8.752, 7.653], [0.665, 5.478, 16.574], [9.859, 6.572, 10.409], [1.938, 3.24, 6.703], [7.251, 0.148, 9.099], [7.076, 4.21, 18.276], [9.278, 5.219, 9.679], [1.843, 8.073, 8.177], [3.144, 2.26, 6.223], [7.931, 8.079, 17.178], [1.388, 6.0, 6.177], [5.251, 0.98, 10.547], [4.971, 0.527, 5.47], [2.955, 7.573, 13.643], [1.742, 9.541, 5.278], [7.97, 1.575, 14.873], [8.966, 5.626, 8.172], [7.826, 4.879, 10.355], [9.374, 2.232, 15.3], [0.643, 9.047, 7.636], [0.4, 2.81, 6.398], [2.265, 9.895, 10.352], [2.182, 4.626, 5.94], [5.179, 6.14, 13.99], [0.295, 8.18, 12.431], [7.006, 9.18, 5.225], [5.868, 2.868, 5.915], [1.496, 6.551, 7.709], [10.315, 5.756, 5.88], [4.318, 6.968, 12.858], [6.439, 8.31, 9.831], [8.16, 8.385, 6.059], [6.852, 0.794, 10.507], [7.104, 10.149, 11.655], [10.125, 0.452, 6.008], [8.85, 5.644, 6.548], [3.002, 9.555, 11.777], [0.329, 9.528, 6.098], [1.943, 8.398, 9.748], [4.987, 1.571, 7.974], [10.15, 3.899, 9.826], [5.411, 8.048, 12.254], [9.874, 1.693, 6.98], [1.141, 0.489, 10.739], [6.364, 3.849, 15.01], [2.157, 7.042, 5.2], [5.51, 3.87, 10.721], [6.703, 8.575, 11.428], [9.656, 6.074, 12.991], [10.078, 5.813, 15.436], [5.635, 9.435, 7.39], [4.702, 1.822, 6.382], [6.578, 3.609, 8.276], [3.113, 8.473, 7.253], [9.572, 7.233, 11.837], [10.574, 5.94, 17.995], [1.97, 3.516, 8.288], [6.876, 3.644, 9.898], [10.328, 1.296, 8.464], [8.047, 4.34, 6.084], [4.201, 1.308, 9.366], [7.188, 3.207, 6.806], [5.518, 9.542, 5.777], [3.642, 2.612, 21.978], [0.141, 1.141, 23.371], [5.428, 2.856, 18.546], [7.137, 2.611, 21.983], [5.386, 5.098, 23.748], [5.392, 7.54, 23.799], [5.334, 4.073, 20.205], [5.393, 10.348, 23.744], [3.18, 9.878, 14.991], [6.297, 2.06, 16.908], [6.921, 9.319, 17.732], [3.235, 10.337, 19.519], [9.409, 8.53, 17.635], [0.159, 4.827, 19.71], [0.138, 5.139, 21.791], [0.136, 7.862, 21.986], [0.146, 10.39, 21.787], [5.409, 9.426, 19.957], [1.894, 10.345, 23.742], [2.702, 8.371, 16.291], [3.639, 5.14, 21.792], [3.547, 5.378, 19.761], [0.139, 2.614, 21.985], [7.293, 5.562, 19.711], [3.824, 1.723, 19.101], [3.639, 7.86, 21.988], [8.887, 5.099, 23.746], [9.21, 6.424, 19.939], [7.144, 7.858, 21.98], [0.847, 6.718, 14.053], [2.133, 2.738, 18.084], [3.832, 4.255, 18.055], [1.893, 2.287, 23.794], [3.642, 1.141, 23.369], [8.576, 2.707, 18.385], [8.885, 7.543, 23.806], [1.916, 6.448, 16.081], [10.6, 3.058, 18.664], [8.961, 9.107, 20.146], [3.645, 10.385, 21.788], [7.14, 6.392, 23.375], [8.888, 3.729, 22.273], [8.768, 3.938, 20.128], [1.413, 4.052, 16.648], [1.735, 6.406, 19.787], [1.604, 0.754, 18.333], [7.138, 1.143, 23.374], [8.889, 8.978, 22.271], [8.997, 0.683, 18.37], [1.887, 5.095, 23.747], [8.893, 10.352, 23.739], [1.77, 9.099, 20.167], [7.405, 10.28, 19.584], [1.889, 8.976, 22.27], [0.972, 8.585, 14.969], [3.796, 9.38, 17.881], [5.173, 6.602, 19.65], [5.387, 2.292, 23.801], [5.388, 3.731, 22.273], [5.392, 8.977, 22.272], [1.883, 7.537, 23.8], [7.14, 10.388, 21.79], [0.135, 6.391, 23.376], [5.321, 8.046, 18.269], [2.051, 3.844, 20.033], [1.89, 3.729, 22.271], [3.636, 6.39, 23.378], [1.278, 8.68, 17.691], [8.887, 2.291, 23.8], [7.14, 5.136, 21.792], [0.18, 7.85, 19.353], [6.913, 1.706, 19.431], [1.604, 3.535, 11.509], [4.32, 7.143, 16.788], [3.616, 1.331, 14.698], [3.734, 3.922, 11.498], [3.85, 4.89, 15.481], [3.283, 2.448, 10.065], [7.217, 6.963, 18.167], [7.527, 2.262, 10.542], [3.542, 3.109, 13.432], [3.765, 5.902, 11.763], [10.395, 1.047, 15.805], [1.769, 9.604, 13.292], [9.01, 3.225, 16.524], [1.861, 4.99, 13.955], [5.525, 1.345, 14.464], [10.54, 10.352, 17.348], [3.255, 2.304, 16.335], [7.662, 5.742, 14.405], [1.779, 1.127, 13.631], [7.717, 7.623, 15.682], [0.997, 2.424, 9.663], [8.032, 7.766, 11.976], [1.306, 3.159, 13.345]]}, "run_times": ["melt and quench of 2 cells with the learned potential PET-MAD, 64 runs (167 atoms): 2,457 to 5,868 s each on 4 vCPUs (AMD EPYC, Intel Xeon).", "r²SCAN relaxation, 128 runs (167 atoms): 83 to 925 s each on 16 vCPUs (AMD EPYC, Intel Xeon).", "HSE06 single point, 4 runs (167 atoms): 431 to 597 s each on 16 vCPUs (AMD EPYC)."]}